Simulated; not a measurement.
{"subject": "Diffusion of Hf along the coincidence interface of Ir(111) with O-terminated α-quartz SiO2(0001)", "series": ["Solutes and the host's own atoms diffusing along the coincidence interface of Ir(111) with O-terminated α-quartz SiO2(0001), in which the moving element changes", "Diffusion of Hf along interfaces of Ir (fcc), in which the liner or cap changes"], "method": "Plane-wave PAW r²SCAN, at a cutoff of 570 eV, with no spin–orbit coupling, zero-point energy, tunnelling or entropy. The periodic cell has 146 sites and one defect, 9.8 Å from its images. Its size is fixed, as are the atoms at its second interface, 12.7 Å away through the Ir and 11.2 Å on the other side. The perfect crystal's cell has 108 sites, and meshes that are about as dense. A learned potential proposed the defect's forms and the hops between them, some of several atoms at once, from 4.5 Å into the Ir, where heights are negative, to 1.0 Å beyond the interface. The guest wasn't tried on the sites of the SiO2 or inside that, where it may lie lower. An optimiser of ours then relaxed on r²SCAN's forces the forms that might be lowest, and the forms and saddles of the lowest routes, aiming at 0.03 eV/Å, on 6 k-points and with a Gaussian smearing of 0.25 eV. Those runs had no spin. It passed by those of the host's hops that the potential, corrected by the case's DFT results, put about 0.3 eV or more under their route's top. For some lesser hop it found only a path that stays under the route's top, and no saddle. Hops in which atoms pass from site to site in a ring round the cell were left out. Each relaxed hop was traced from end to end, in steps that move no atom by more than about 1 Å, so a short one may have no points but its ends and its top. No frequencies were calculated. Each energy is a single point on 31 k-points, with a search for lower electronic states, extrapolated from a smearing of 0.15 eV. There the program solves a few k-points and interpolates to the rest, and the search's trials take a coarser mesh. The other methods are such single points on r²SCAN's deciding structures, on 31 k-points, scaled to their own volume of Ir: PBEsol (510 eV, lengths × 0.9959) and RPBE (510 eV, lengths × 1.011). Lengths, charges and moments are r²SCAN's. A route is a chain of hops that carries Hf on without end, at least partly along the named direction, and its migration barrier is its highest point over that defect's lowest form. A guest and its vacancy or extra atom travel together, within about half the cell's width, so routes on which they part are left out. Each activation energy counts from the lowest state in its own cell, so where the interface binds the mover it can have a higher one than the crystal and still carry more. An activation energy adds the cost of forming that defect from the lowest state of Hf in the same cell, with the host's atoms taken from or given to the perfect crystal.", "known_errors": "In random cases without a gap, a second search, twice as hard and on another potential, changed the easiest direction's value by 0.03 eV on average (2% of the mean value), and by over 0.1 eV in 4 of 32, and the other direction's by 0.02 eV on average (1% of the mean value), and by over 0.1 eV in 3 of 32. In tests, mostly of metals' grain boundaries, a new search in a cell of about twice the area changed the easiest direction's value by 0.15 eV on average (8% of the mean value), and by over 0.1 eV in 7 of 12, and the other direction's by 0.13 eV on average (6% of the mean value), and by over 0.1 eV in 3 of 11. One ordered boundary or interface at 0 K isn't a real one, which is more disordered and has many routes.", "lab_check": "This sort missed its lab check, of activation energies along wires' interfaces. Differences between liners or caps were off by 0.39 eV, or 128% of their measured size. Real liners and caps are often amorphous, and ours are crystals.", "clean_interface": {"method": "r²SCAN", "surface_cells_of_wire_and_partner": [13, 4], "angle_between_their_shortest_lattice_vectors_deg": 13.9, "wire_strain_percent": 0, "partner_principal_strains_percent": [-0.4, -0.4], "wire_thickness_A": 12.7, "partner_thickness_A": 11.1, "wire_atoms_in_a_full_layer": 13, "wire_atoms_added_at_the_interface": 0, "wires_outer_layers": [{"atoms": 13, "spacing_from_the_partners_first_layer_A": 1.86}], "pairs_across_the_interface": {"Ir-O": {"shortest_A": 1.94, "within_2.48_A": {"pairs_per_nm2": 14.4, "mean_A": 2.1}}, "Ir-Si": {"shortest_A": 3.01, "within_3.02_A": {"pairs_per_nm2": 1.2, "mean_A": 3.01}}}, "work_of_parting_one_layer_within_the_wire_J_m2": 5.17, "partner": "Every layer of it has distorted, by 0.25 to 0.74 Å.", "found_by": "learned potentials' searches over translations and the number of the wire's atoms, with the lowest forms relaxed in r²SCAN. The orientation and termination were chosen, and the interface was kept sharp."}, "doubts": ["Some of these results are doubtful; see the notes after them."], "in_the_perfect_crystal": [{"defect": "Hf on a site", "searched": {"PET-MAD": {"starts": 5, "forms": 1}, "r²SCAN": {"forms": 1}}, "forms": [{"form": "A", "Hf": {"neighbours_A": {"Ir": [2.74, 2.74, 2.74, 2.74, 2.74, 2.74, 2.74, 2.74, 2.74, 2.74, 2.74, 2.74]}, "next_atom_beyond_those_A": 3.84, "Voronoi_volume_A3": 14.6, "from_the_nearest_Ir_site_A": 0.0, "Bader_charge_e": 1.85}, "over_the_lowest_form_eV": {"r²SCAN": 0.0}}], "lowest_form_over_the_lowest_state_of_Hf_here_eV": {"r²SCAN": 0.0, "PBEsol": 0.0, "RPBE": 0.0}}, {"defect": "Hf in place of Ir, with one Ir vacancy", "searched": {"PET-MAD": {"starts": 20, "forms": 7, "paths": 13}, "r²SCAN": {"forms": 5, "paths": 2, "further_tops_looked_at": 1}}, "forms": [{"form": "A", "Hf": {"neighbours_A": {"Ir": [2.73, 2.73, 2.73, 2.73, 2.74, 2.75, 2.76, 2.76, 2.76, 2.76, 2.76, 2.81]}, "next_atom_beyond_those_A": 3.8, "Voronoi_volume_A3": 14.7, "from_the_nearest_Ir_site_A": 0.05, "Bader_charge_e": 1.87}, "emptiest_Ir_site_before_it_was_emptied": {"neighbours_A": {"Ir": [2.72, 2.72, 2.72, 2.72, 2.72, 2.72, 2.72, 2.72, 2.72, 2.72, 2.72, 2.72]}, "next_atom_beyond_those_A": 3.84, "Voronoi_volume_A3": 14.2}, "nearest_atom_to_that_site_now_A": 2.62, "Hf_to_that_A": 5.39, "over_the_lowest_form_eV": {"r²SCAN": 0.0}}, {"form": "B", "Hf": {"neighbours_A": {"Ir": [2.69, 2.69, 2.69, 2.69, 2.73, 2.74, 2.8, 2.8, 2.8, 2.8, 2.85]}, "next_atom_beyond_those_A": 3.69, "Voronoi_volume_A3": 16.1, "from_the_nearest_Ir_site_A": 0.15, "Bader_charge_e": 1.88}, "emptiest_Ir_site_before_it_was_emptied": {"neighbours_A": {"Ir": [2.72, 2.72, 2.72, 2.72, 2.72, 2.72, 2.72, 2.72, 2.72, 2.72, 2.72, 2.72]}, "next_atom_beyond_those_A": 3.84, "Voronoi_volume_A3": 14.2}, "nearest_atom_to_that_site_now_A": 2.57, "Hf_to_that_A": 2.57, "over_the_lowest_form_eV": {"r²SCAN": 0.14}}, {"form": "C", "Hf": {"neighbours_A": {"Ir": [2.74, 2.74, 2.74, 2.74, 2.74, 2.74, 2.74, 2.74, 2.75, 2.75, 2.76, 2.76]}, "next_atom_beyond_those_A": 3.83, "Voronoi_volume_A3": 14.6, "from_the_nearest_Ir_site_A": 0.01, "Bader_charge_e": 1.85}, "emptiest_Ir_site_before_it_was_emptied": {"neighbours_A": {"Ir": [2.72, 2.72, 2.72, 2.72, 2.72, 2.72, 2.72, 2.72, 2.72, 2.72, 2.72, 2.72]}, "next_atom_beyond_those_A": 3.84, "Voronoi_volume_A3": 14.2}, "nearest_atom_to_that_site_now_A": 2.67, "Hf_to_that_A": 4.7, "over_the_lowest_form_eV": {"r²SCAN": 0.26}}], "lowest_form_over_the_lowest_state_of_Hf_here_eV": {"r²SCAN": 1.5, "PBEsol": 1.75, "RPBE": 1.42}, "main_hops": [{"hop": 1, "between_forms": ["B", "B"], "atoms_that_move_A": [["Hf", 2.42]], "Hf_at_the_top": {"neighbours_A": {"Ir": [2.52, 2.52, 2.52, 2.53, 2.98, 2.98, 2.98, 2.99]}, "next_atom_beyond_those_A": 3.57, "Voronoi_volume_A3": 18.3, "Bader_charge_e": 1.9}, "top_over_its_two_ends_eV": {"r²SCAN": [1.69, 1.69]}, "top_over_the_lowest_form_eV": {"r²SCAN": 1.83}}, {"hop": 2, "between_forms": ["B", "C"], "atoms_that_move_A": [["Ir", 2.63]], "Ir_at_the_top": {"neighbours_A": {"Ir": [2.48, 2.49, 2.49, 2.51, 2.84, 2.93, 2.93, 2.99]}, "next_atom_beyond_those_A": 3.46, "Voronoi_volume_A3": 17.8, "Bader_charge_e": 0.04}, "top_over_its_two_ends_eV": {"r²SCAN": [2.55, 2.42]}, "top_over_the_lowest_form_eV": {"r²SCAN": 2.68}}], "lowest_route_in_any_direction": {"hops_in_a_repeat": 7, "repeat_A": 2.72, "highest_hop": 2, "migration_barrier_eV": {"r²SCAN": 2.68, "PBEsol": 2.78, "RPBE": 2.49}}}, {"defect": "Hf as an interstitial, or on a site beside an interstitial Ir atom", "not_calculated": "The learned potential put this defect's forms, and any routes that it found, over 1 eV above another's."}], "at_the_interface": [{"defect": "Hf on a site", "searched": {"PET-MAD": {"starts": 42, "forms": 27}, "r²SCAN": {"forms": 3}}, "forms": [{"form": "A", "Hf": {"height_A": 0.08, "neighbours_A": {"O": [2.07, 2.1, 2.2, 2.24]}, "next_atom_beyond_those_A": 2.81, "Voronoi_volume_A3": 13.5, "from_the_nearest_Ir_site_A": 1.1, "Bader_charge_e": 2.39}, "over_the_lowest_form_eV": {"r²SCAN": 0.0}}], "lowest_form_over_the_lowest_state_of_Hf_here_eV": {"r²SCAN": 0.0, "PBEsol": 0.0, "RPBE": 0.06}}, {"defect": "Hf in place of Ir, with one Ir vacancy", "searched": {"PET-MAD": {"starts": 292, "forms": 305, "paths": 435}, "r²SCAN": {"forms": 44, "paths": 23, "further_tops_looked_at": 22}}, "forms": [{"form": "A", "Hf": {"height_A": 0.37, "neighbours_A": {"O": [2.05, 2.09, 2.2, 2.23]}, "next_atom_beyond_those_A": 2.63, "Voronoi_volume_A3": 13.7, "from_the_nearest_Ir_site_A": 1.39, "Bader_charge_e": 2.43}, "emptiest_Ir_site_before_it_was_emptied": {"height_A": -0.98, "neighbours_A": {"O": [2.3, 2.79], "Ir": [2.63, 2.64, 2.66, 2.68, 2.72, 2.72, 2.72, 2.74, 2.76]}, "next_atom_beyond_those_A": 3.38, "Voronoi_volume_A3": 14.3}, "nearest_atom_to_that_site_now_A": 2.37, "Hf_to_that_A": 2.98, "host_atoms_well_off_their_sites": 1, "over_the_lowest_form_eV": {"r²SCAN": 0.0}}, {"form": "B", "Hf": {"height_A": -0.0, "neighbours_A": {"O": [2.02, 2.08, 2.22, 2.25]}, "next_atom_beyond_those_A": 2.79, "Voronoi_volume_A3": 13.6, "from_the_nearest_Ir_site_A": 1.01, "Bader_charge_e": 2.4}, "emptiest_Ir_site_before_it_was_emptied": {"height_A": -1.0, "neighbours_A": {"O": [2.06]}, "next_atom_beyond_those_A": 2.62, "Voronoi_volume_A3": 13.9}, "nearest_atom_to_that_site_now_A": 2.0, "Hf_to_that_A": 2.78, "over_the_lowest_form_eV": {"r²SCAN": 0.07}}, {"form": "C", "Hf": {"height_A": -0.29, "neighbours_A": {"O": [1.93, 2.09]}, "next_atom_beyond_those_A": 2.78, "Voronoi_volume_A3": 15.6, "from_the_nearest_Ir_site_A": 0.41, "Bader_charge_e": 2.21}, "emptiest_Ir_site_before_it_was_emptied": {"height_A": -0.96, "neighbours_A": {"O": [2.18]}, "next_atom_beyond_those_A": 2.65, "Voronoi_volume_A3": 14.3}, "nearest_atom_to_that_site_now_A": 2.6, "Hf_to_that_A": 2.64, "host_atoms_well_off_their_sites": 1, "over_the_lowest_form_eV": {"r²SCAN": 0.79}}, {"form": "D", "Hf": {"height_A": 0.23, "neighbours_A": {"O": [2.0, 2.12, 2.17, 2.22]}, "next_atom_beyond_those_A": 2.74, "Voronoi_volume_A3": 14.0, "from_the_nearest_Ir_site_A": 1.21, "Bader_charge_e": 2.41}, "emptiest_Ir_site_before_it_was_emptied": {"height_A": -0.67, "neighbours_A": {"O": [2.12, 2.17]}, "next_atom_beyond_those_A": 2.66, "Voronoi_volume_A3": 13.6}, "nearest_atom_to_that_site_now_A": 2.08, "Hf_to_that_A": 3.04, "over_the_lowest_form_eV": {"r²SCAN": 1.46}}, {"form": "E", "Hf": {"height_A": -0.26, "neighbours_A": {"O": [1.95, 2.07]}, "next_atom_beyond_those_A": 2.78, "Voronoi_volume_A3": 14.9, "from_the_nearest_Ir_site_A": 0.42, "Bader_charge_e": 2.2}, "emptiest_Ir_site_before_it_was_emptied": {"height_A": -3.12, "neighbours_A": {"Ir": [2.64, 2.66, 2.67, 2.68, 2.7, 2.7, 2.71, 2.72, 2.73, 2.73, 2.73, 2.88]}, "next_atom_beyond_those_A": 3.82, "Voronoi_volume_A3": 14.1}, "nearest_atom_to_that_site_now_A": 2.54, "Hf_to_that_A": 3.26, "over_the_lowest_form_eV": {"r²SCAN": 1.9}}, {"form": "F", "Hf": {"height_A": -0.39, "neighbours_A": {"O": [2.01, 2.05]}, "next_atom_beyond_those_A": 2.74, "Voronoi_volume_A3": 14.7, "from_the_nearest_Ir_site_A": 0.28, "Bader_charge_e": 2.18}, "emptiest_Ir_site_before_it_was_emptied": {"height_A": -3.11, "neighbours_A": {"Ir": [2.65, 2.66, 2.69, 2.71, 2.71, 2.71, 2.73, 2.74, 2.75, 2.75, 2.75, 2.87]}, "next_atom_beyond_those_A": 3.76, "Voronoi_volume_A3": 14.3}, "nearest_atom_to_that_site_now_A": 2.53, "Hf_to_that_A": 3.12, "over_the_lowest_form_eV": {"r²SCAN": 2.04}}], "lowest_form_over_the_lowest_state_of_Hf_here_eV": {"r²SCAN": 0.08, "PBEsol": 0.16, "RPBE": 0.0}, "main_hops": [{"hop": 1, "between_forms": ["C", "D"], "atoms_that_move_A": [["Hf", 2.85]], "Hf_at_the_top": {"height_A": -0.1, "neighbours_A": {"O": [1.94, 2.16, 2.26]}, "next_atom_beyond_those_A": 2.57, "Voronoi_volume_A3": 16.3, "Bader_charge_e": 2.34}, "top_over_its_two_ends_eV": {"r²SCAN": [1.88, 1.21]}, "top_over_the_lowest_form_eV": {"r²SCAN": 2.67}}, {"hop": 2, "between_forms": ["E", "F"], "atoms_that_move_A": [["Ir", 2.63]], "Ir_at_the_top": {"height_A": -2.59, "neighbours_A": {"Ir": [2.43, 2.55, 2.63, 2.65, 2.85, 2.99, 3.07], "Hf": [2.71]}, "next_atom_beyond_those_A": 3.34, "Voronoi_volume_A3": 18.0, "Bader_charge_e": -0.08}, "top_over_its_two_ends_eV": {"r²SCAN": [1.54, 1.4]}, "top_over_the_lowest_form_eV": {"r²SCAN": 3.44}}], "lowest_route_along_[-101]": {"hops_in_a_repeat": 23, "repeat_A": {"[-101]": 6.8, "[1-21]": 7.06}, "highest_hop": 2, "migration_barrier_eV": {"r²SCAN": 3.44, "PBEsol": 3.67, "RPBE": 3.16}}, "lowest_route_along_[1-21]": {"hops_in_a_repeat": 23, "repeat_A": {"[-101]": 6.8, "[1-21]": 7.06}, "highest_hop": 2, "migration_barrier_eV": {"r²SCAN": 3.44, "PBEsol": 3.67, "RPBE": 3.16}}}, {"defect": "Hf as an interstitial, or on a site beside an interstitial Ir atom", "searched": {"PET-MAD": {"starts": 308, "forms": 100, "paths": 102}, "r²SCAN": {"forms": 7, "paths": 7, "further_tops_looked_at": 4}}, "forms": [{"form": "A", "Hf": {"height_A": 1.34, "neighbours_A": {"O": [2.0, 2.08, 2.19, 2.19]}, "next_atom_beyond_those_A": 2.52, "Voronoi_volume_A3": 12.1, "from_the_nearest_Ir_site_A": 2.42, "Bader_charge_e": 2.42}, "host_atoms_well_off_their_sites": 4, "over_the_lowest_form_eV": {"r²SCAN": 0.0}}, {"form": "B", "Hf": {"height_A": 1.4, "neighbours_A": {"O": [1.95, 2.1]}, "next_atom_beyond_those_A": 2.33, "Voronoi_volume_A3": 11.8, "from_the_nearest_Ir_site_A": 2.38, "Bader_charge_e": 2.45}, "host_atoms_well_off_their_sites": 2, "over_the_lowest_form_eV": {"r²SCAN": 0.19}}, {"form": "C", "Hf": {"height_A": 0.58, "neighbours_A": {"O": [2.04, 2.12, 2.2]}, "next_atom_beyond_those_A": 2.45, "Voronoi_volume_A3": 14.1, "from_the_nearest_Ir_site_A": 1.61, "Bader_charge_e": 2.41}, "Ir_atom_farthest_off_a_site": {"height_A": 0.72, "neighbours_A": {"O": [2.02, 2.08]}, "next_atom_beyond_those_A": 2.37, "Voronoi_volume_A3": 13.1, "from_the_nearest_Ir_site_A": 1.81}, "Hf_to_that_A": 3.97, "host_atoms_well_off_their_sites": 5, "over_the_lowest_form_eV": {"r²SCAN": 1.7}}], "main_hops": [{"hop": 1, "between_forms": ["one that isn't listed", "one that isn't listed"], "atoms_that_move_A": [["Hf", 2.96], ["Ir", 2.36], ["Ir", 2.18]], "Hf_at_the_top": {"height_A": 0.78, "neighbours_A": {"O": [2.04, 2.08]}, "next_atom_beyond_those_A": 2.32, "Voronoi_volume_A3": 12.4, "Bader_charge_e": 2.38}, "top_over_the_lowest_form_eV": {"r²SCAN": 2.25}}, {"hop": 2, "between_forms": ["C", "B"], "atoms_that_move_A": [["Hf", 2.73], ["Ir", 2.49], ["Ir", 2.06], ["O", 1.44], ["O", 1.16], ["O", 1.02], ["O", 1.02], ["O", 0.84]], "Hf_at_the_top": {"height_A": 0.78, "neighbours_A": {"O": [2.04, 2.08]}, "next_atom_beyond_those_A": 2.32, "Voronoi_volume_A3": 12.5, "Bader_charge_e": 2.38}, "top_over_its_two_ends_eV": {"r²SCAN": [0.55, 2.05]}, "top_over_the_lowest_form_eV": {"r²SCAN": 2.25}}], "lowest_route_along_[-101]": {"hops_in_a_repeat": 6, "repeat_A": {"[-101]": 6.8, "[1-21]": 7.06}, "highest_hop": 2}, "lowest_route_along_[1-21]": {"hops_in_a_repeat": 6, "repeat_A": {"[-101]": 6.8, "[1-21]": 7.06}, "highest_hop": 2}}], "result": {"in the perfect crystal": {"carried_in_r²SCAN_by": "Hf in place of Ir, with one Ir vacancy", "activation_energy_eV": {"r²SCAN": 4.18, "PBEsol": 4.53, "RPBE": 3.91}}, "along [-101]": {"carried_in_r²SCAN_by": "Hf as an interstitial, or on a site beside an interstitial Ir atom", "activation_energy_eV": {"r²SCAN": 2.73, "PBEsol": 3.22, "RPBE": 3.02}}, "along [1-21]": {"carried_in_r²SCAN_by": "Hf as an interstitial, or on a site beside an interstitial Ir atom", "activation_energy_eV": {"r²SCAN": 2.73, "PBEsol": 3.22, "RPBE": 3.02}}, "segregation_energy_eV_negative_if_bound": {"r²SCAN": -3.44, "PBEsol": -3.22, "RPBE": -3.1}, "easiest_top_over_the_lowest_state_in_the_perfect_crystal_eV": {"r²SCAN": -0.71, "PBEsol": 0.01, "RPBE": -0.08}, "easiest_direction_less_the_perfect_crystal_eV": {"r²SCAN": -1.46, "PBEsol": -1.31, "RPBE": -0.89}, "agreement": "The methods agree on the sign. In r²SCAN, PBEsol and RPBE the activation energy is lower along the interface. They span 0.57 eV, or 39% of the largest.", "with_the_segregation_energy_counted": {"about": "That difference plus the segregation energy is the change in the activation energy of the flux of Hf, while it's dilute and in equilibrium with the perfect crystal. A strongly bound one soon fills its sites, and then gains less.", "easiest_direction_less_the_perfect_crystal_eV": {"r²SCAN": -4.9, "PBEsol": -4.52, "RPBE": -3.99}, "agreement": "The methods agree on the sign. In r²SCAN, PBEsol and RPBE that flux has a lower activation energy along the interface. They span 0.91 eV, or 19% of the largest."}, "log10_rates": {"about": "The common logarithm of (kT/h) exp(−E/kT), per second, with that activation energy as E. The prefactor is assumed, and entropies and correlation are left out, so it may be off by a few powers of ten.", "at_100_C": {"easiest direction": {"r²SCAN": -24.0, "PBEsol": -30.6, "RPBE": -27.9, "spread": 6.6}, "perfect crystal": {"r²SCAN": -43.6, "PBEsol": -48.3, "RPBE": -39.9, "spread": 8.4}}, "at_400_C": {"easiest direction": {"r²SCAN": -7.3, "PBEsol": -11.0, "RPBE": -9.5, "spread": 3.7}, "perfect crystal": {"r²SCAN": -18.1, "PBEsol": -20.8, "RPBE": -16.1, "spread": 4.7}}}}, "structures": {"of": "Hf as an interstitial, or on a site beside an interstitial Ir atom, at the interface, relaxed in r²SCAN", "cell_A": [[9.5154, 2.3545, 0.0], [-6.7967, 7.0634, 0.0], [0.8996, 0.0481, 23.8872]], "interface_at_z_A": 11.94, "symbols": "Si Si Si Si O O O O O O O O Ir Ir Ir Ir Ir Ir Ir Ir Ir Ir Ir Ir Ir O O O O O O O O Si Si Si Si O O O O O O O O Si Si Si Si O O O O O O O O Si Si Si Si O O O O O O O O Si Si Si Si O O O O O O O O Ir Ir Ir Ir Ir Ir Ir Ir Ir Ir Ir Ir Ir Ir Ir Ir Ir Ir Ir Ir Ir Ir Ir Ir Ir Ir Ir Ir Ir Ir Ir Ir Ir Ir Ir Ir Ir Ir Ir Ir Ir Ir Ir Ir Ir Ir Ir Ir Ir Ir Ir Ir Ir Ir Ir Ir Ir Ir Ir Ir Ir Ir Ir Ir Ir Hf", "lowest_form_A": [[6.92, 3.02, 21.11], [3.66, 5.94, 20.97], [1.98, 1.24, 21.06], [-1.11, 5.53, 21.12], [6.95, 1.86, 22.28], [3.87, 4.54, 21.79], [-5.1, 6.9, 21.82], [-1.07, 4.18, 21.99], [-1.36, 6.79, 22.16], [1.69, 2.42, 22.22], [2.85, 6.95, 21.95], [6.92, 4.42, 21.89], [-5.23, 6.78, 23.82], [-0.68, 2.0, 0.01], [-2.09, 4.31, 0.05], [-2.53, 6.75, 23.87], [1.99, 2.03, 0.01], [0.62, 4.4, 0.06], [-0.79, 6.67, 0.04], [4.71, 2.02, 0.02], [4.2, 4.46, 23.78], [2.86, 6.81, 23.87], [7.37, 2.01, 0.01], [6.94, 4.45, 23.86], [4.71, 6.74, 0.04], [-2.08, 7.63, 13.04], [1.65, 4.9, 12.9], [1.3, 0.54, 13.22], [6.69, 5.25, 13.04], [1.07, 7.48, 13.21], [3.49, 2.93, 12.98], [5.1, 7.44, 13.15], [-0.04, 2.84, 12.96], [1.3, 6.03, 13.93], [4.45, 1.95, 13.84], [6.12, 6.44, 13.95], [0.25, 1.63, 13.91], [5.85, 2.71, 14.24], [2.76, 6.49, 14.66], [1.0, 2.12, 15.23], [-2.24, 5.04, 14.55], [0.32, 5.54, 15.07], [3.68, 1.6, 15.23], [5.21, 5.85, 15.19], [8.54, 2.91, 14.41], [7.08, 2.84, 15.27], [3.76, 5.89, 15.85], [2.27, 1.42, 15.96], [-1.14, 5.27, 15.69], [7.02, 1.54, 16.24], [3.22, 4.48, 16.39], [-4.85, 6.9, 16.18], [-1.09, 3.94, 16.58], [-1.45, 6.55, 16.61], [2.27, 2.19, 17.37], [3.63, 6.99, 17.0], [7.01, 4.14, 16.23], [-0.57, 7.7, 17.34], [2.59, 3.73, 17.7], [4.08, 8.46, 17.49], [7.51, 5.22, 17.33], [-1.67, 8.48, 18.22], [1.29, 4.53, 18.22], [2.81, 9.25, 18.05], [6.32, 5.97, 18.15], [0.62, 7.06, 18.24], [3.72, 3.59, 18.84], [-4.31, 5.95, 18.61], [-1.08, 2.15, 18.41], [1.23, 5.87, 19.14], [4.42, 2.26, 19.42], [-3.51, 4.72, 19.31], [9.18, 3.3, 19.14], [5.61, 2.86, 20.27], [2.76, 6.07, 19.61], [0.95, 1.55, 19.88], [-2.17, 5.4, 19.92], [0.33, 5.73, 20.45], [3.45, 1.39, 20.38], [5.14, 6.44, 20.5], [8.19, 2.64, 20.21], [-4.84, 5.97, 2.14], [0.6, 1.23, 2.19], [-0.76, 3.59, 2.2], [-2.13, 5.93, 2.2], [3.32, 1.26, 2.13], [1.98, 3.6, 2.18], [0.6, 5.97, 2.13], [-0.77, 8.3, 2.22], [4.66, 3.61, 2.12], [3.3, 5.96, 2.15], [1.97, 8.32, 2.12], [7.4, 3.61, 2.12], [6.02, 5.94, 2.17], [-3.51, 5.17, 4.38], [-4.88, 7.51, 4.37], [0.57, 2.8, 4.4], [-0.79, 5.16, 4.38], [-2.15, 7.52, 4.4], [3.28, 2.8, 4.37], [1.93, 5.16, 4.37], [0.57, 7.51, 4.36], [6.0, 2.8, 4.38], [4.64, 5.15, 4.38], [3.28, 7.5, 4.39], [8.72, 2.81, 4.36], [-2.15, 2.8, 4.36], [-2.18, 4.37, 6.61], [-3.53, 6.73, 6.61], [1.9, 2.02, 6.62], [0.54, 4.38, 6.6], [-0.82, 6.74, 6.61], [4.62, 2.02, 6.62], [3.26, 4.36, 6.58], [1.9, 6.72, 6.6], [7.32, 2.02, 6.58], [5.97, 4.38, 6.6], [4.62, 6.74, 6.59], [-6.26, 6.73, 6.59], [-0.82, 2.02, 6.61], [-0.88, 3.58, 8.83], [-2.23, 5.95, 8.86], [3.23, 1.23, 8.89], [1.86, 3.57, 8.86], [0.51, 5.94, 8.82], [-0.84, 8.27, 8.87], [4.57, 3.57, 8.8], [3.21, 5.89, 8.77], [1.85, 8.32, 8.74], [7.29, 3.61, 8.78], [5.94, 5.97, 8.8], [-4.93, 5.98, 8.78], [0.51, 1.25, 8.81], [0.41, 2.8, 10.99], [-0.89, 5.17, 10.94], [-2.18, 7.52, 11.06], [3.26, 2.82, 11.02], [1.86, 5.15, 10.96], [0.52, 7.52, 11.06], [5.97, 2.82, 10.94], [4.56, 5.17, 10.91], [3.18, 7.5, 10.85], [8.61, 2.79, 10.92], [-2.3, 2.84, 11.04], [-3.65, 5.2, 11.02], [1.8, 0.49, 11.03], [3.15, 8.15, 13.29]], "top_of_the_easiest_route_A": [[6.92, 3.02, 21.11], [3.66, 5.94, 20.97], [1.98, 1.24, 21.06], [-1.11, 5.53, 21.12], [6.95, 1.86, 22.28], [3.87, 4.54, 21.79], [-5.1, 6.9, 21.82], [-1.07, 4.18, 21.99], [-1.36, 6.79, 22.16], [1.69, 2.42, 22.22], [2.85, 6.95, 21.95], [6.92, 4.42, 21.89], [-5.23, 6.78, 23.82], [-0.68, 2.0, 0.01], [-2.09, 4.31, 0.05], [-2.53, 6.75, 23.87], [1.99, 2.03, 0.01], [0.62, 4.4, 0.06], [-0.79, 6.67, 0.04], [4.71, 2.02, 0.02], [4.2, 4.46, 23.78], [2.86, 6.81, 23.87], [7.37, 2.01, 0.01], [6.94, 4.45, 23.86], [4.71, 6.74, 0.04], [-2.13, 7.7, 13.07], [2.14, 5.26, 13.09], [-0.29, 0.02, 12.83], [6.39, 5.41, 13.72], [0.62, 7.41, 12.99], [3.9, 3.18, 13.11], [4.94, 7.35, 12.87], [-0.01, 2.64, 13.16], [1.04, 6.18, 13.9], [4.67, 1.97, 13.95], [5.73, 6.81, 14.2], [0.02, 1.16, 13.9], [6.07, 2.65, 14.4], [1.82, 6.68, 15.24], [1.53, 1.02, 14.45], [-2.84, 5.44, 15.0], [-0.22, 5.28, 14.4], [3.88, 1.71, 15.35], [4.37, 6.12, 14.86], [8.5, 3.41, 15.13], [7.0, 3.07, 15.65], [3.17, 6.21, 15.99], [2.39, 1.3, 15.77], [-1.31, 5.35, 15.59], [7.0, 1.88, 16.72], [3.06, 4.73, 16.56], [-4.41, 7.02, 16.65], [-1.24, 4.01, 16.48], [-1.08, 6.67, 16.43], [1.75, 2.48, 16.66], [3.61, 7.28, 17.07], [6.53, 4.39, 16.48], [-0.42, 7.68, 17.49], [2.4, 3.65, 17.57], [4.09, 8.68, 17.68], [7.34, 5.43, 17.42], [-1.6, 8.07, 18.51], [1.19, 4.35, 18.37], [2.79, 9.57, 17.95], [6.22, 6.32, 18.17], [0.82, 6.97, 18.23], [3.57, 3.09, 18.51], [-4.61, 6.07, 19.03], [-1.22, 2.37, 18.5], [1.27, 5.75, 19.18], [4.45, 2.1, 19.44], [-3.61, 4.88, 19.47], [9.14, 3.51, 19.13], [5.61, 2.92, 20.19], [2.83, 5.89, 19.59], [0.96, 1.65, 19.86], [-2.21, 5.5, 19.96], [0.34, 5.75, 20.48], [3.48, 1.37, 20.5], [5.18, 6.42, 20.63], [8.21, 2.73, 20.18], [-4.82, 5.97, 2.13], [0.63, 1.23, 2.18], [-0.73, 3.58, 2.19], [-2.1, 5.93, 2.2], [3.34, 1.25, 2.13], [2.0, 3.6, 2.17], [0.63, 5.97, 2.12], [-0.74, 8.3, 2.22], [4.68, 3.6, 2.11], [3.33, 5.96, 2.15], [1.99, 8.32, 2.11], [7.43, 3.61, 2.11], [6.04, 5.93, 2.17], [-3.46, 5.17, 4.36], [-4.82, 7.5, 4.36], [0.63, 2.79, 4.39], [-0.74, 5.15, 4.35], [-2.1, 7.52, 4.4], [3.34, 2.8, 4.36], [1.98, 5.15, 4.38], [0.63, 7.51, 4.38], [6.06, 2.8, 4.37], [4.69, 5.14, 4.37], [3.34, 7.5, 4.37], [8.78, 2.8, 4.36], [-2.1, 2.8, 4.35], [-2.09, 4.36, 6.57], [-3.46, 6.72, 6.6], [1.98, 2.02, 6.61], [0.63, 4.37, 6.59], [-0.74, 6.71, 6.57], [4.69, 2.01, 6.6], [3.34, 4.36, 6.62], [1.98, 6.72, 6.58], [7.4, 2.01, 6.59], [6.05, 4.37, 6.57], [4.68, 6.73, 6.57], [-6.19, 6.73, 6.58], [-0.74, 2.02, 6.61], [-0.75, 3.58, 8.78], [-2.13, 5.93, 8.82], [3.34, 1.24, 8.81], [1.98, 3.57, 8.89], [0.62, 5.92, 8.79], [-0.75, 8.22, 8.78], [4.71, 3.6, 8.82], [3.34, 5.93, 8.8], [1.96, 8.27, 8.78], [7.41, 3.58, 8.81], [6.04, 5.98, 8.68], [-4.84, 5.94, 8.75], [0.58, 1.24, 8.81], [0.58, 2.78, 11.05], [-0.75, 5.2, 10.9], [-2.12, 7.49, 11.05], [3.36, 2.82, 11.0], [1.99, 5.12, 10.98], [0.64, 7.45, 10.99], [6.08, 2.58, 10.91], [6.09, 4.97, 10.92], [3.34, 7.55, 10.89], [8.78, 2.74, 10.93], [-1.65, 3.45, 12.3], [-3.49, 5.19, 11.06], [1.98, 0.47, 10.92], [4.19, 5.16, 12.72]]}, "notes_on_the_results": {"doubts": ["For Hf on a site, at the interface: in its lowest form the two sides have sheared by 0.4 Å, which one defect couldn't do to a wide interface, so its energy depends on the cell's coverage.", "For Hf in place of Ir, with one Ir vacancy, at the interface: in this narrow cell it can travel through its periodic image, by a closed row of displaced atoms or by leaving a part of itself behind, which is no lone defect's route. Such forms, and the hops whose proposed paths do so, were set aside. ", "For Hf in place of Ir, with one Ir vacancy, at the interface: in its lowest form the two sides have sheared by 0.4 Å, which one defect couldn't do to a wide interface, so its energy depends on the cell's coverage.", "For Hf as an interstitial, or on a site beside an interstitial Ir atom, at the interface: in its lowest form the two sides have sheared by 0.4 Å, which one defect couldn't do to a wide interface, so its energy depends on the cell's coverage.", "For Hf as an interstitial, or on a site beside an interstitial Ir atom, at the interface: the host can rebuild around it into a structure that is 0.66 eV lower in r²SCAN, at the relaxations' settings. That was set aside, so its forms here are only metastable, and a route through rebuilt ones might have a lower top.", "For Hf as an interstitial, or on a site beside an interstitial Ir atom, at the interface: it probably lies lower just beyond the searched zone, so it may not stay at the interface.", "For Hf as an interstitial, or on a site beside an interstitial Ir atom, at the interface: its highest hop along [-101] moves 8 atoms at once, by 12.8 Å in all, in a cell only 9.8 Å wide, so its barrier may depend on that width.", "For Hf as an interstitial, or on a site beside an interstitial Ir atom, at the interface: its highest hop along [1-21] moves 8 atoms at once, by 12.8 Å in all, in a cell only 9.8 Å wide, so its barrier may depend on that width."]}, "run_times": ["search for forms and paths on the learned potential PET-MAD, 39 runs (107 to 147 atoms): 2 to 3,665 s each on 8 vCPUs (AMD EPYC, Intel Xeon).", "search for forms and paths on the learned potential PET-MAD, 3 runs (145 to 147 atoms): 3,302 to 6,277 s each on 16 vCPUs (AMD EPYC, Intel Xeon).", "force constants on the learned potential PET-MAD, from which DFT's optimiser starts, 31 runs (145 to 147 atoms): 42 to 406 s each on 8 vCPUs (AMD EPYC, Intel Xeon).", "r²SCAN relaxations of forms, paths and saddles in the DFT code, 45 runs (145 to 147 atoms): 20 to 676 s each on one H100.", "r²SCAN single point, with a search for lower electronic states, in the DFT code, 20 runs (107 to 147 atoms): 42 to 60 s each on one H100.", "PBEsol stresses of the perfect crystal, for its lattice, in the DFT code (1 atoms): 5 s on 16 vCPUs (AMD EPYC).", "PBEsol single point, with a search for lower electronic states, in the DFT code, 9 runs (107 to 147 atoms): 23 to 39 s each on one H100.", "RPBE stresses of the perfect crystal, for its lattice, in the DFT code (1 atoms): 5 s on 16 vCPUs (AMD EPYC).", "RPBE single point, with a search for lower electronic states, in the DFT code, 9 runs (107 to 147 atoms): 25 to 31 s each on one H100.", "r²SCAN single point, with a search for lower electronic states, in the DFT code, 2 runs (108 to 146 atoms): 48 to 49 s each on one H200.", "PBEsol single point, with a search for lower electronic states, in the DFT code, 2 runs (108 to 146 atoms): 22 s each on one H200.", "RPBE single point, with a search for lower electronic states, in the DFT code, 2 runs (108 to 146 atoms): 22 to 29 s each on one H200.", "r²SCAN relaxations of forms, paths and saddles in the DFT code, 7 runs (107 to 108 atoms): 373 to 925 s each on 8 vCPUs (AMD EPYC 9755)."]}